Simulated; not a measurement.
{"material": "Dy on GaP(110)", "family": "semiconductors under one contact", "design": {"semiconductor": "GaP", "face": "(110)", "contact": "Dy"}, "name": "Dy on GaP(110)", "semiconductor": "GaP", "semiconductor_face": "(110)", "contact": "Dy", "contact_structure": "hcp", "contact_space_group": "P6_3/mmc", "spin": "none, so any magnetic order is left out", "terminating_element": null, "segregated_element": null, "method": "Periodic cells of alternating semiconductor and contact, each with two interfaces and its own orientation of the contact, which takes the strain. The learned potential PET-MAD chose each cell's endings and arrangement. Our DFT code then relaxed all but the semiconductor's middle in r²SCAN (PAW, 480 eV). A barrier joins r²SCAN's Fermi level to the bulk's HSE06 band edges through the electrostatic potential in that middle, with spin–orbit coupling in the valence edge. It and the interface energy are means of the cell's two interfaces. The interface energy is against the bulk semiconductor and the strained contact, whose strain energy is the learned potential's, at the chemical potentials given, and against the pure element for any added atoms. A relaxation has settled once its forces are under 0.12 eV/Å and the next step promises under 0.03 eV, or once they are under 0.35 eV/Å and two steps have gained under 0.03 eV.", "check_against_measurements": {"summary": "The calculated electron barriers were compared with 84 published values, for cleanly laid metals and a few silicides on 16 semiconductors, and their difference between two semiconductors under one contact was 0.42 eV off (root mean square), or 0.38 eV without two partly finished cases. Diamond, SiC, GaN and ZnO were then set aside, as their barriers had been 0.6 to 1.2 eV off in separate checks of changing the contact, and on the other eleven it was 0.30 eV off, against 0.58 eV for predicting none, with barriers that were 0.16 eV too low on average, and nearly 0.4 eV on ZnS, ZnTe and CdTe. The difference between two contacts on one III–V crystal was worse than predicting none, and so was that between two nitrides or other such compounds on Si or Ge. On Ge, counting a later comparison, six of the seven contacts that were calculated under 0.35 eV measure 0.49 to 0.60. The ordered alloys, InAs, GaSb, AlSb, AlP, BP, BAs, BeTe, CdSe, the polar faces of CdS, compound contacts on any of these but Si and Ge, hole barriers, interface energies and the effect of changing the face are unchecked.", "properties": {"electron barrier": {"bar": "missed, with an error in a change of 0.42 eV, against a bar of 0.40 and 1.50 for predicting no change, once two partly finished cases are counted", "least_change_taken_as_resolved": "0.45 eV"}}, "failed": {"a barrier's change between two contacts on one III–V crystal": "an error in a change of 0.22 eV, against a bar of 0.40 and 0.17 for predicting no change", "a barrier's change between two nitrides or other such compounds on Si or Ge": "an error in a change of 0.36 eV, against a bar of 0.40 and 0.26 for predicting no change"}}, "known_limit": "Where our DFT code holds a lanthanide's 4f shell in the core, it uses pslibrary's PAW files with an added f projector. That projector was set by agreement with VASP, so a repeat in VASP isn't wholly independent.", "notes": ["the 4f electrons of Dy are held in the core, as for a trivalent atom", "every interface is clean and at 0 K; the search lets the outer 3 to 4 Å of each crystal mix, which for a reactive metal can take up most or all of the contact, as that may be only 11 Å thick", "the search is short and can miss the lowest arrangement, and the barriers have no image lowering or band bending", "the k-mesh is shifted to leave out the zone's centre, so states at a band's very edge aren't sampled; a negative barrier means that the Fermi level lies in the band, and its size is rough", "VASP supplied the band edges' small steps from the k-mesh to the true extrema, and the spin–orbit shift", "the learned potential was given Y in place of Dy"], "caution": "Some of these results are doubtful; see the notes after them.", "electron_barrier_eV": 1.29, "hole_barrier_eV": 0.95, "hse06_band_gap_eV": 2.23, "interface_energy_J_per_m2": -2.97, "values_are": "means over the cells", "cells_without_a_result": 0, "barrier_standard_error_eV": 0.1, "barrier_standard_error_is": "from the 0.14 eV by which such a contact's cells usually scatter", "chemical_potentials_against_the_elements_eV": {"Ga": -0.53, "P": -0.53, "Dy": 0.0}, "cells": [{"contact_face": "(10-10)", "contact_strains_percent": [6.1, -2.5], "area_angstrom2": 63.0, "formula": "Dy27Ga37P40", "electron_barrier_eV": 1.25, "hole_barrier_eV": 0.99, "interface_energy_J_per_m2": -2.92, "rough_electron_barriers_at_the_semiconductors_upper_and_lower_faces_from_the_field_in_its_middle_eV": [1.17, 1.33], "depth_of_the_deepest_atom_whose_bonding_differs_from_the_bulks_angstrom": 3.7, "k_mesh": [4, 4, 1], "largest_force_eV_per_angstrom": 0.101, "relaxation_settled": true, "thickest_mixed_layer_angstrom": 7.9, "contact_atoms": 27, "contact_atoms_over_3.6_angstrom_from_the_semiconductors": 0, "structure_from_the_learned_potential": {"lattice_angstrom": [[3.854, 5.45, 0.0], [-7.707, 5.45, 0.0], [-3.049, 3.993, 38.205]], "species": ["Ga", "Dy", "Ga", "Dy", "Dy", "Dy", "P", "Dy", "P", "P", "Dy", "Dy", "Dy", "Dy", "P", "Ga", "Ga", "P", "Ga", "Dy", "Ga", "Ga", "P", "P", "P", "Ga", "Ga", "P", "Ga", "P", "Ga", "P", "Ga", "P", "Ga", "P", "Ga", "P", "Ga", "P", "Ga", "P", "Ga", "P", "Ga", "P", "Ga", "P", "Ga", "P", "Ga", "P", "Ga", "P", "Ga", "P", "Ga", "P", "Ga", "P", "Ga", "P", "Ga", "P", "Ga", "P", "Ga", "P", "P", "P", "Ga", "Ga", "P", "Ga", "Ga", "P", "Ga", "P", "P", "Ga", "Dy", "Dy", "Ga", "Dy", "Dy", "Ga", "P", "P", "P", "Dy", "Dy", "Dy", "Dy", "P", "P", "Dy", "Dy", "Dy", "Dy", "Dy", "Dy", "Dy", "Dy", "Dy"], "cartesian_positions_angstrom": [[-5.834, 5.039, -17.071], [0.654, 2.805, -16.38], [-2.353, 1.656, -15.473], [-1.349, 7.964, -14.895], [-4.264, 10.18, -14.792], [-4.631, 6.315, -14.49], [1.521, 3.146, -13.535], [-1.464, 3.592, -13.613], [-2.15, 9.962, -12.986], [-2.328, 6.121, -12.942], [0.866, 5.903, -12.566], [0.594, 1.281, -11.716], [-3.869, 8.374, -11.562], [-4.033, 4.339, -10.984], [-1.826, 2.501, -11.006], [-1.352, 6.778, -10.714], [-0.34, 4.292, -10.39], [-5.335, 6.815, -9.725], [-3.087, 6.282, -9.009], [1.852, 5.728, -9.116], [-2.046, 8.171, -7.747], [-5.712, 8.104, -7.716], [-3.842, 4.155, -7.847], [0.001, 4.045, -7.813], [-3.902, 9.66, -7.84], [-1.979, 2.752, -7.708], [-3.854, 5.449, -5.796], [-1.921, 6.851, -5.766], [-7.706, 5.422, -5.797], [-5.789, 6.796, -5.779], [-0.021, 5.448, -5.786], [-1.928, 1.348, -5.772], [-1.927, 8.175, -3.854], [-3.854, 4.088, -3.854], [-5.781, 8.175, -3.854], [-3.854, 9.538, -3.854], [-1.927, 2.725, -3.854], [0.0, 4.088, -3.854], [-3.854, 5.45, -1.927], [-1.927, 6.812, -1.927], [-7.708, 5.45, -1.927], [-5.781, 6.812, -1.927], [0.0, 5.45, -1.927], [-1.927, 1.362, -1.927], [-1.927, 8.175, 0.0], [-3.854, 4.088, 0.0], [-5.781, 8.175, 0.0], [-3.854, 9.538, 0.0], [-1.927, 2.725, 0.0], [0.0, 4.088, 0.0], [-3.854, 5.45, 1.927], [-1.927, 6.812, 1.927], [-7.708, 5.45, 1.927], [-5.781, 6.812, 1.927], [0.0, 5.45, 1.927], [-1.927, 1.362, 1.927], [-1.927, 8.175, 3.854], [-3.854, 4.088, 3.854], [-5.781, 8.175, 3.854], [-3.854, 9.538, 3.854], [-1.927, 2.725, 3.854], [0.0, 4.088, 3.854], [-3.844, 5.418, 5.823], [-1.933, 6.796, 5.753], [-7.71, 5.497, 5.736], [-5.76, 6.8, 5.753], [-0.015, 5.435, 5.788], [-1.953, 1.366, 5.814], [-3.833, 9.569, 7.645], [-0.025, 4.054, 7.717], [-5.777, 8.227, 7.597], [-1.918, 8.174, 7.637], [-3.873, 4.083, 7.817], [-1.958, 2.686, 7.783], [-3.854, 10.85, 9.623], [-1.911, 6.689, 9.459], [-0.047, 5.271, 9.746], [-5.691, 7.041, 9.589], [1.922, 6.808, 9.809], [-3.886, 5.364, 9.85], [-3.401, 8.208, 11.084], [-1.963, 3.189, 11.941], [-1.049, 6.589, 11.983], [-6.343, 6.236, 12.01], [1.548, 4.975, 12.223], [-3.517, 5.598, 12.772], [-3.725, 9.786, 13.421], [0.371, 2.876, 13.507], [0.838, 6.842, 14.315], [-1.264, 8.802, 14.185], [-4.729, 7.716, 14.703], [-1.219, 4.915, 14.876], [3.42, 6.362, 15.313], [-2.419, 7.008, 16.315], [-0.948, 3.104, 16.973], [1.448, 4.128, 17.691], [0.319, 7.669, 17.128], [-4.914, 6.088, 17.604], [-0.363, 1.372, 19.066], [-1.744, 5.199, 18.524], [-3.055, 8.74, 18.394], [0.733, 6.247, 20.626], [-4.344, 4.171, 20.358], [-5.66, 8.256, 21.011]]}, "structure_relaxed_in_r2scan": {"lattice_angstrom": [[3.854, 5.45, 0.0], [-7.707, 5.45, 0.0], [-3.082, 3.967, 37.954]], "species": ["Ga", "Dy", "Ga", "Dy", "Dy", "Dy", "P", "Dy", "P", "P", "Dy", "Dy", "Dy", "Dy", "P", "Ga", "Ga", "P", "Ga", "Dy", "Ga", "Ga", "P", "P", "P", "Ga", "Ga", "P", "Ga", "P", "Ga", "P", "Ga", "P", "Ga", "P", "Ga", "P", "Ga", "P", "Ga", "P", "Ga", "P", "Ga", "P", "Ga", "P", "Ga", "P", "Ga", "P", "Ga", "P", "Ga", "P", "Ga", "P", "Ga", "P", "Ga", "P", "Ga", "P", "Ga", "P", "Ga", "P", "P", "P", "Ga", "Ga", "P", "Ga", "Ga", "P", "Ga", "P", "P", "Ga", "Dy", "Dy", "Ga", "Dy", "Dy", "Ga", "P", "P", "P", "Dy", "Dy", "Dy", "Dy", "P", "P", "Dy", "Dy", "Dy", "Dy", "Dy", "Dy", "Dy", "Dy", "Dy"], "cartesian_positions_angstrom": [[-5.869, 5.13, -16.962], [0.572, 2.742, -16.331], [-2.336, 1.731, -15.466], [-1.383, 7.871, -14.853], [-4.299, 10.208, -14.747], [-4.633, 6.331, -14.429], [1.56, 3.109, -13.485], [-1.336, 3.624, -13.558], [-2.14, 9.93, -12.992], [-2.402, 6.067, -12.901], [0.965, 5.918, -12.506], [0.576, 1.233, -11.71], [-3.929, 8.384, -11.556], [-4.001, 4.37, -11.001], [-1.829, 2.499, -11.029], [-1.363, 6.742, -10.756], [-0.32, 4.268, -10.385], [-5.35, 6.806, -9.716], [-3.082, 6.292, -9.018], [1.917, 5.623, -9.108], [-2.013, 8.177, -7.737], [-5.726, 8.109, -7.721], [-3.833, 4.151, -7.861], [-0.011, 4.05, -7.844], [-3.872, 9.634, -7.805], [-1.999, 2.682, -7.812], [-3.851, 5.437, -5.811], [-1.916, 6.836, -5.758], [-7.732, 5.449, -5.798], [-5.788, 6.797, -5.779], [-0.002, 5.457, -5.804], [-1.932, 1.384, -5.768], [-1.927, 8.175, -3.854], [-3.854, 4.088, -3.854], [-5.781, 8.175, -3.854], [-3.854, 9.538, -3.854], [-1.927, 2.725, -3.854], [0.0, 4.088, -3.854], [-3.854, 5.45, -1.927], [-1.927, 6.812, -1.927], [-7.708, 5.45, -1.927], [-5.781, 6.812, -1.927], [0.0, 5.45, -1.927], [-1.927, 1.362, -1.927], [-1.927, 8.175, 0.0], [-3.854, 4.088, 0.0], [-5.781, 8.175, 0.0], [-3.854, 9.538, 0.0], [-1.927, 2.725, 0.0], [0.0, 4.088, 0.0], [-3.854, 5.45, 1.927], [-1.927, 6.812, 1.927], [-7.708, 5.45, 1.927], [-5.781, 6.812, 1.927], [0.0, 5.45, 1.927], [-1.927, 1.362, 1.927], [-1.927, 8.175, 3.854], [-3.854, 4.088, 3.854], [-5.781, 8.175, 3.854], [-3.854, 9.538, 3.854], [-1.927, 2.725, 3.854], [0.0, 4.088, 3.854], [-3.828, 5.416, 5.829], [-1.919, 6.808, 5.779], [-7.694, 5.48, 5.751], [-5.745, 6.795, 5.75], [-0.006, 5.428, 5.791], [-1.939, 1.355, 5.819], [-3.81, 9.569, 7.669], [-0.0, 4.035, 7.689], [-5.749, 8.213, 7.605], [-1.888, 8.161, 7.703], [-3.834, 4.081, 7.82], [-1.932, 2.657, 7.807], [-3.836, 10.878, 9.638], [-1.803, 6.696, 9.564], [-0.036, 5.101, 9.801], [-5.622, 6.996, 9.589], [1.915, 6.792, 9.874], [-3.808, 5.375, 9.864], [-3.405, 8.25, 11.064], [-1.855, 3.288, 11.919], [-1.182, 6.674, 12.206], [-6.414, 6.323, 12.023], [1.493, 5.059, 12.275], [-3.618, 5.547, 12.656], [-3.77, 9.811, 13.414], [0.394, 2.952, 13.554], [0.787, 6.978, 14.249], [-1.3, 8.983, 14.286], [-4.656, 7.634, 14.62], [-1.327, 4.962, 14.804], [3.376, 6.435, 15.284], [-2.406, 7.085, 16.257], [-1.029, 3.124, 16.895], [1.375, 4.148, 17.523], [0.267, 7.675, 17.073], [-4.956, 6.153, 17.583], [-0.39, 1.443, 19.042], [-1.811, 5.229, 18.399], [-3.175, 8.86, 18.198], [0.646, 6.184, 20.462], [-4.405, 4.024, 20.217], [-5.668, 8.4, 20.929]]}}, {"contact_face": "(10-10)", "contact_strains_percent": [6.1, -2.5], "area_angstrom2": 42.0, "formula": "Dy18Ga25P30", "electron_barrier_eV": 1.33, "hole_barrier_eV": 0.91, "interface_energy_J_per_m2": -3.03, "rough_electron_barriers_at_the_semiconductors_upper_and_lower_faces_from_the_field_in_its_middle_eV": [1.22, 1.44], "k_mesh": [4, 4, 1], "largest_force_eV_per_angstrom": 0.076, "relaxation_settled": true, "thickest_mixed_layer_angstrom": 4.1, "contact_atoms": 18, "contact_atoms_over_3.6_angstrom_from_the_semiconductors": 4, "structure_from_the_learned_potential": {"lattice_angstrom": [[3.854, 5.45, 0.0], [-3.854, 5.45, 0.0], [1.556, -2.424, 39.324]], "species": ["Dy", "Dy", "Dy", "Dy", "P", "P", "P", "Dy", "Dy", "Dy", "P", "Ga", "P", "Ga", "P", "Ga", "Ga", "P", "Ga", "Ga", "P", "P", "Ga", "P", "Ga", "P", "Ga", "P", "Ga", "P", "Ga", "P", "Ga", "P", "Ga", "P", "Ga", "P", "Ga", "P", "Ga", "P", "Ga", "P", "Ga", "P", "Ga", "P", "Ga", "P", "P", "Ga", "Ga", "P", "P", "Ga", "P", "Ga", "Dy", "Ga", "Dy", "Dy", "P", "P", "P", "Dy", "Dy", "Dy", "Dy", "Dy", "Dy", "Dy", "Dy"], "cartesian_positions_angstrom": [[2.476, 5.677, -17.959], [-2.05, 5.624, -17.523], [0.342, 3.501, -16.716], [0.317, 7.833, -16.677], [1.578, 5.674, -15.326], [-2.043, 7.311, -15.237], [-1.945, 3.882, -15.187], [-1.002, 9.304, -13.663], [-0.598, 1.902, -13.65], [-0.669, 5.644, -13.518], [-3.221, 5.253, -11.968], [0.972, 8.011, -11.8], [0.477, 3.882, -11.757], [-1.837, 7.585, -11.418], [1.802, 6.938, -9.726], [3.826, 5.654, -9.704], [0.114, 5.262, -9.649], [-1.808, 6.67, -9.338], [1.867, 8.208, -7.734], [-1.844, 8.169, -7.573], [-0.032, 9.622, -7.789], [0.042, 3.984, -7.695], [-0.011, 0.016, -5.801], [-1.904, 6.774, -5.714], [0.016, 5.421, -5.795], [1.907, 6.828, -5.804], [1.927, 2.725, -3.854], [0.0, 9.538, -3.854], [-1.927, 2.725, -3.854], [0.0, 4.088, -3.854], [0.0, 0.0, -1.927], [-1.927, 6.812, -1.927], [0.0, 5.45, -1.927], [1.927, 6.812, -1.927], [-1.927, 8.175, 0.0], [0.0, 9.538, 0.0], [-1.927, 2.725, 0.0], [0.0, 4.088, 0.0], [0.0, 0.0, 1.927], [-1.927, 6.812, 1.927], [0.0, 5.45, 1.927], [1.927, 6.812, 1.927], [1.927, 2.725, 3.854], [0.0, 9.538, 3.854], [-1.927, 2.725, 3.854], [0.0, 4.088, 3.854], [-0.004, 0.018, 5.793], [-1.909, 6.796, 5.774], [-0.002, 5.42, 5.776], [1.902, 6.795, 5.752], [-0.009, 4.018, 7.679], [1.886, 8.197, 7.613], [-1.897, 8.182, 7.655], [-0.003, 9.63, 7.824], [1.806, 6.764, 9.484], [0.022, 5.157, 9.728], [-1.817, 6.806, 9.605], [-0.017, 0.308, 9.88], [0.072, 8.502, 10.562], [0.328, 3.47, 11.74], [1.951, 6.039, 12.337], [-2.056, 6.024, 12.392], [-1.992, 3.308, 12.619], [-0.038, 5.965, 14.297], [-0.074, 0.499, 14.389], [-0.14, 3.228, 14.708], [0.045, 8.681, 14.68], [-1.953, 6.051, 16.275], [1.846, 5.859, 16.293], [-2.01, 3.235, 18.239], [1.89, 3.224, 18.596], [-0.063, 0.557, 19.472], [-0.047, 5.908, 19.495]]}, "structure_relaxed_in_r2scan": {"lattice_angstrom": [[3.854, 5.45, 0.0], [-3.854, 5.45, 0.0], [1.532, -2.277, 39.289]], "species": ["Dy", "Dy", "Dy", "Dy", "P", "P", "P", "Dy", "Dy", "Dy", "P", "Ga", "P", "Ga", "P", "Ga", "Ga", "P", "Ga", "Ga", "P", "P", "Ga", "P", "Ga", "P", "Ga", "P", "Ga", "P", "Ga", "P", "Ga", "P", "Ga", "P", "Ga", "P", "Ga", "P", "Ga", "P", "Ga", "P", "Ga", "P", "Ga", "P", "Ga", "P", "P", "Ga", "Ga", "P", "P", "Ga", "P", "Ga", "Dy", "Ga", "Dy", "Dy", "P", "P", "P", "Dy", "Dy", "Dy", "Dy", "Dy", "Dy", "Dy", "Dy"], "cartesian_positions_angstrom": [[2.522, 5.67, -17.867], [-2.016, 5.624, -17.518], [0.33, 3.576, -16.689], [0.328, 7.766, -16.63], [1.551, 5.672, -15.248], [-2.095, 7.308, -15.242], [-1.996, 3.881, -15.171], [-1.025, 9.285, -13.678], [-0.627, 1.866, -13.675], [-0.752, 5.63, -13.492], [-3.245, 5.185, -11.936], [1.025, 8.067, -11.812], [0.501, 3.909, -11.745], [-1.858, 7.593, -11.431], [1.811, 6.948, -9.733], [3.827, 5.653, -9.691], [0.129, 5.268, -9.672], [-1.806, 6.664, -9.343], [1.869, 8.205, -7.742], [-1.849, 8.174, -7.59], [-0.029, 9.623, -7.771], [0.037, 3.997, -7.702], [-0.01, 0.02, -5.798], [-1.904, 6.787, -5.726], [0.017, 5.423, -5.799], [1.908, 6.837, -5.804], [1.927, 2.725, -3.854], [0.0, 9.538, -3.854], [-1.927, 2.725, -3.854], [0.0, 4.088, -3.854], [0.0, 0.0, -1.927], [-1.927, 6.812, -1.927], [0.0, 5.45, -1.927], [1.927, 6.812, -1.927], [-1.927, 8.175, 0.0], [0.0, 9.538, 0.0], [-1.927, 2.725, 0.0], [0.0, 4.088, 0.0], [0.0, 0.0, 1.927], [-1.927, 6.812, 1.927], [0.0, 5.45, 1.927], [1.927, 6.812, 1.927], [1.927, 2.725, 3.854], [0.0, 9.538, 3.854], [-1.927, 2.725, 3.854], [0.0, 4.088, 3.854], [0.015, -0.01, 5.786], [-1.892, 6.762, 5.762], [0.014, 5.382, 5.794], [1.919, 6.756, 5.733], [0.02, 3.932, 7.657], [1.874, 8.134, 7.597], [-1.836, 8.114, 7.663], [0.018, 9.596, 7.745], [1.745, 6.775, 9.551], [0.053, 5.072, 9.711], [-1.638, 6.818, 9.7], [0.006, 1.023, 10.421], [0.135, 8.85, 10.372], [0.266, 3.395, 11.707], [1.875, 6.207, 12.467], [-2.06, 6.18, 12.536], [-2.077, 3.474, 12.636], [-0.089, 6.15, 14.411], [-0.128, 0.688, 14.472], [-0.21, 3.422, 14.778], [-0.015, 8.861, 14.743], [-2.016, 6.182, 16.383], [1.811, 6.073, 16.399], [-2.045, 3.388, 18.306], [1.901, 3.357, 18.653], [-0.092, 0.74, 19.498], [-0.07, 6.005, 19.515]]}}], "notes_on_the_results": {"notes": ["in cells 1 and 2 the two interfaces together are rich in the semiconductor's anions, as the search could choose among a face's endings and add atoms; a real contact with fewer to draw on could have another barrier", "in cell 1 none of the contact's atoms is clear of the semiconductor's, so the Fermi level is the reacted layer's, which needn't be a metal", "the chemical potentials given are in the middle of the range that the two crystals allow; the search could add or remove atoms at those, as if from a reservoir, and the interface energy includes what that gained; had the two crystals been their only source, with pure elements left over, the same cells would give about −2.6 J/m², or less if those elements reacted in turn", "in all of its cells the two crystals have mixed, so the interface isn't abrupt: the barrier there is that of the mixed layer found, and not of the contact's own crystal and face, and the interface energy includes the heat of that reaction, as far as this thin cell and short search let it go"]}, "run_times": ["structure search with the learned potential PET-MAD, 2 runs (73 to 104 atoms): 443 to 494 s each on 16 vCPUs (AMD EPYC).", "r²SCAN relaxation in our DFT code, 2 runs (73 to 104 atoms): 82 to 145 s each on 16 vCPUs (AMD EPYC).", "r²SCAN single point in our DFT code (104 atoms): 362 s on 16 vCPUs (AMD EPYC).", "r²SCAN single point in our DFT code (73 atoms): 61 s on 16 vCPUs (AMD EPYC)."]}